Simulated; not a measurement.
{"formula": "Ga7AlP8", "space_group": "F-43m", "property": "piezoelectric response", "method": {"name": "r²SCAN, from the Berry phases and stresses of strained cells, the Born charges and the vibrations at Γ, at 0 K", "program": "dft", "known_error": "In our tests of r²SCAN on three crystals like wurtzite, d₃₃ was 2 to 20% from the measured one, and a soft crystal's coefficients, or those whose electrons' and atoms' parts largely cancel, can be much further off."}, "notes": ["The coefficients are the independent ones of one domain, in Voigt's notation, with x along a and y in the plane of a and b. e is for a held strain, and d for a free crystal.", "The remaining notes are on the crystal's structure and ground state.", "The gap in r²SCAN is typically 20 to 30% too narrow, by our tests."], "caution": "Some of these results are doubtful; see the notes after them.", "values": {"largest_longitudinal_e_C_per_m2": 0.14, "largest_longitudinal_d_pC_per_N": 1.0, "largest_shear_d_pC_per_N": 1.7, "size_of_hydrostatic_d_pC_per_N": 0.0, "largest_longitudinal_g_mV_m_per_N": 10.0, "largest_thickness_coupling_k2_percent": 0.1, "largest_shear_thickness_coupling_k2_percent": 0.2, "largest_clamped_film_e31f_C_per_m2": 0.12, "largest_harvesting_figure_GPa": 0.2, "e_C_per_m2": {"e14": 0.12}, "d_pC_per_N": {"d14": 1.7}, "elastic_constants_GPa": {"C11": 141, "C12": 61.5, "C44": 72.1}}, "structure": {"cell": {"a": 10.912}, "sites": [["Ga", "4a", 0, 0, 0], ["Ga", "24g", 0.0001, 0.25, 0.25], ["Al", "4b", 0.5, 0.5, 0.5], ["P", "16e", 0.375, 0.375, 0.375], ["P", "16e", 0.875, 0.875, 0.875]], "relaxed_in": "r²SCAN", "starting_structure": "an ordered model of a disordered alloy, made by putting other elements into a structure from the Materials Project or the Crystallography Open Database and relaxing it with the learned potential PET-OMat"}, "ground_state": {"method": "r²SCAN", "program": "dft", "energy_above_hull_meV_per_atom": 2, "magnetic_order": "none"}, "notes_on_the_results": {"notes": ["The longitudinal e is largest in size along [111], at +0.14 C/m². Of that, +0.87 comes from the electrons with the atoms held, and −0.73 from the atoms' shifts, to which the vibration at 357 cm⁻¹ (71% P and 29% Ga, by kinetic energy) gives −0.47.", "A plate's most nearly longitudinal thickness vibration has a coupling k² of up to 0.1%, with the plate's normal along [111]. Along it, the static permittivity with the cell held is 11.2, and the stiffness against stretching is 184 GPa. A shear thickness vibration's k² is up to 0.2%, with the normal along [110]. Its motion is along (x, y, z) = (0.00, 0.00, 1.00), with an e of 0.12 C/m² in size and a stiffness at zero field of 72.1 GPa. The static permittivity along that normal is 11.2.", "In a film that its substrate holds in the plane, the transverse coefficient e₃₁,f, which is the charge on its faces for a stretch in the plane, is up to 0.12 C/m² in size, with the film's normal along [001]. With that normal, e₃₁,f is −0.12 C/m² for a stretch along (x, y, z) = (0.71, −0.71, 0.00), against +0.12 for one across that. Of the −0.12, −0.75 comes from the electrons with the atoms held, and +0.63 from the atoms' shifts, to which the vibration at 357 cm⁻¹ (71% P and 29% Ga, by kinetic energy) gives +0.40. The harvesting figure e₃₁,f²/ε is up to 0.2 GPa, with the normal along [001], where the film's relative permittivity is 11.2.", "In size, the largest longitudinal d is 1.0 pC/N, along [111]. The largest voltage coefficient g of a plate with electrodes on its faces, which is d over the free crystal's permittivity, both along its normal, is 10.0 mV m/N, along [111]. The largest shear coefficient of any cut is 1.7 pC/N in size, with the field along [001], and the shear in the plane normal to the field. The crystal isn't polar, so an equal pressure on all sides gives no polarisation.", "The electrons' and the atoms' parts largely cancel, so e and the figures that follow from it are rough."]}, "run_times": {"this_property": ["r²SCAN DFPT Γ-point phonons, permittivity and Born charges with their ground state (16 atoms, 4×4×4 k-mesh, 4×4×4 k-mesh for the density and further k-points of its own for the field's response): 49 s on 16 vCPUs (AMD EPYC).", "r²SCAN single point with Berry-phase polarisation, 3 runs (16 atoms, 5×5×5 k-mesh): 44 to 56 s each on 4 vCPUs, summing to 2.6 min.", "Together these used 23 vCPU-minutes."]}}